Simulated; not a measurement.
{"formula": "Na2Os2O7", "space_group": "Imma", "property": "Mössbauer parameters", "of": {"nucleus": "189Os"}, "method": {"name": "r²SCAN", "program": "dft", "known_error": "These runs use the DFT code's usual PAW data, as the ground state did."}, "notes": ["The parameters are for atoms at rest. Velocities are for the γ ray of 36.2 keV. The coupling is eQVzz, for the ground level's tabulated quadrupole moment Q of +860 mb (Stone, IAEA, INDC(NDS)-0833, 2021). A site's number counts its element's sites in the structure's order.", "The hyperfine field rests on the calculated magnetic order, leaves out its orbital and dipolar parts, which can be as large, and isn't given as a value. It has hardly been tested at this nucleus, and may be several times off.", "The isomer shift is against a source of ¹⁸⁹Ir, from the density at the nucleus by a straight line that is fitted to the measured shifts of 5 sites. So few sites, none of them in an alloy, make the known error itself unsure, and three of them are complex ions, which we calculated in salts of our own choice. We haven't compared this nucleus's calculated couplings with measured ones.", "Spin–orbit coupling is left out, which can move the gradients at and beside Os. In our tests it moved some heavy elements' by next to nothing, and Bi's in Bi₂Se₃ by over half.", "The gradients are those of the magnetic state, whose order, uneven filling of the orbitals or slight distortion can give a site a gradient or an asymmetry that the structure's symmetry forbids.", "The gradient at Os depends on how its open d shell is filled, which spin–orbit coupling, left out here, can change. In our tests on four salts of Fe with nearly degenerate d orbitals, the splittings were mostly 1.6 to 3 times too large.", "The remaining notes are on the crystal's structure and ground state.", "Without a U, r²SCAN can turn an insulating oxide or halide with moments into a metal.", "The magnetic orders were compared without spin–orbit coupling, which is strong on Os, and can change which is lowest.", "r²SCAN can give a metal moments that are too large, or that the real one lacks, and can choose the wrong order."], "values": {"sites": {"Os1": {"isomer_shift_mm_per_s": -1.04, "quadrupole_coupling_mm_per_s": -11.26, "Vzz_1e21_V_per_m2": -15.8, "asymmetry": 0.44, "Vzz_axis": "towards a neighbouring O", "contact_hyperfine_field_T": null}, "Os2": {"isomer_shift_mm_per_s": -0.71, "quadrupole_coupling_mm_per_s": -11.72, "Vzz_1e21_V_per_m2": -16.5, "asymmetry": 0.5, "Vzz_axis": "towards a neighbouring O", "contact_hyperfine_field_T": null}}, "mean_isomer_shift_mm_per_s": -0.88}, "structure": {"cell": {"a": 7.237, "b": 10.001, "c": 7.422}, "sites": [["Na", "4a", 0, 0, 0], ["Na", "4c", 0.25, 0.25, 0.25], ["Os", "4b", 0, 0, 0.5], ["Os", "4d", 0.25, 0.25, 0.75], ["O", "4e", 0, 0.25, 0.8204], ["O", "8h", 0, 0.0801, 0.2859], ["O", "16j", 0.2059, 0.1177, 0.5711]], "relaxed_in": "r²SCAN", "starting_structure": "a calculated one from the Alexandria database"}, "ground_state": {"method": "r²SCAN", "program": "dft", "energy_above_hull_meV_per_atom": 0, "magnetic_order": "antiferromagnetic"}, "notes_on_the_results": {"notes": ["At Os1 the calculation gives a contact hyperfine field of zero.", "At Os2 the calculation gives a contact hyperfine field of size 54.6 T.", "By Löwdin's projections in the DFT code, Os1's d orbitals hold 5.61 electrons, and dxy + dx²−y² − (dxz + dyz)/2 − dz² is +0.74, with z along the axis of Vzz; Os2's d orbitals hold 5.64 electrons, and dxy + dx²−y² − (dxz + dyz)/2 − dz² is −0.22, with z along the axis of Vzz. These counts move charge from anions to cations, so they compare only between sites with like neighbours, and to about 0.03 electron. A positive imbalance makes Vzz more positive, but uneven p orbitals, which aren't counted, often outweigh it."]}, "run_times": {"this_property": ["r²SCAN single point with electric field gradients (44 atoms, 200 k-points, spin-polarised): 4.2 min on 16 vCPUs (Intel Xeon).", "r²SCAN single point with electric field gradients on a coarser k-mesh as a check (44 atoms, 96 k-points, spin-polarised): 87 s on 16 vCPUs (Intel Xeon).", "r²SCAN single point (44 atoms, 200 k-points, spin-polarised): 3.5 min on 16 vCPUs (Intel Xeon).", "Together these used 2.4 vCPU-hours."]}}